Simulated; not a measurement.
{"formula": "C11H13FO4", "space_group": "C2", "property": "spin–orbit splittings at the band edges", "method": {"name": "r²SCAN with spin–orbit coupling", "program": "dft", "known_error": "In our tests on 11 semiconductors with no atom heavier than tellurium, r²SCAN's split-off energies were typically 5% under the measured ones (in Carrier and Wei, arXiv:cond-mat/0403409), while its gaps are usually too narrow, and its spin splittings have had only one test against measurement (Sakano et al., arXiv:1205.3005)."}, "notes": ["The bands, and so the gap, were made self-consistent with spin–orbit coupling, with no atom moved.", "Coordinates of k are in the reciprocal axes of the conventional cell.", "The remaining notes are on the crystal's structure and ground state.", "In a crystal of molecules, the gap in r²SCAN+rVV10 was typically 35 to 45% narrower than by G₀W₀ in our tests."], "values": {"r²SCAN_gap_without_the_coupling_eV": 4.31, "r²SCAN_gap_with_the_coupling_eV": 4.31, "valence_top_at": "zone-boundary point k = (0.5, 0.5, 0)", "conduction_bottom_at": "near k = (1, 0.43, −0.46)", "valence_spin_splitting_meV": 0, "valence_spin_splitting_coefficient_α_eV_Å": "under 0.05", "conduction_spin_splitting_meV": 0}, "structure": {"cell": {"a": 13.048, "b": 5.018, "c": 15.247, "beta": 101.68}, "sites": [["C", "4c", 0.0418, 0, 0.3972], ["C", "4c", 0.0655, 0.8098, 0.3388], ["C", "4c", 0.0997, 0.2188, 0.8334], ["C", "4c", 0.1198, 0.1783, 0.4354], ["C", "4c", 0.1513, 0.7087, 0.1497], ["C", "4c", 0.1625, 0.7889, 0.3151], ["C", "4c", 0.1803, 0.5936, 0.2451], ["C", "4c", 0.1819, 0.0083, 0.8296], ["C", "4c", 0.2185, 0.5398, 0.0996], ["C", "4c", 0.2186, 0.1617, 0.4146], ["C", "4c", 0.2393, 0.9699, 0.3547], ["H", "4c", 0.0206, 0.5222, 0.0996], ["H", "4c", 0.0367, 1.0075, 0.5897], ["H", "4c", 0.0186, 0.0262, 0.9092], ["H", "4c", 0.0382, 0.2042, 0.7731], ["H", "4c", 0.1035, 0.3313, 0.4809], ["H", "4c", 0.1344, 0.4171, 0.8348], ["H", "4c", 0.1303, 0.2794, 0.0189], ["H", "4c", 0.1356, 0.4099, 0.249], ["H", "4c", 0.1483, 0.8105, 0.8345], ["H", "4c", 0.1765, 0.9161, 0.1508], ["H", "4c", 0.1842, 0.4593, 0.6625], ["H", "4c", 0.2325, 0.6389, 0.0391], ["H", "4c", 0.2209, 0.8014, 0.5558], ["O", "4c", 0.0435, 0.707, 0.1111], ["O", "4c", 0.0559, 0.197, 0.912], ["O", "4c", 0.1733, 0.2849, 0.0793], ["O", "4c", 0.211, 0.0334, 0.7437], ["F", "4c", 0.011, 0.6371, 0.6978]], "relaxed_in": "r²SCAN+rVV10", "starting_structure": "a measured one from the Crystallography Open Database"}, "ground_state": {"method": "r²SCAN+rVV10", "program": "dft", "energy_above_hull_meV_per_atom": 228, "magnetic_order": "none"}, "notes_on_the_results": {"notes": ["Without the coupling, neither edge is a threefold level that lies clear of the other bands, so no split-off energy is given.", "Spins at the valence edge: the band's two branches lie within 1 meV of each other. Near the zone-boundary point k = (0.5, 0.5, 0) they have no splitting that is linear in k, or one with a coefficient under 0.05 eV Å.", "Spins at the conduction edge: the band's two branches lie within 1 meV of each other. The edge is a valley away from the k-points at which time reversal makes them meet, so it has no linear coefficient."]}, "run_times": {"this_property": ["r²SCAN single point, 2 runs (58 atoms): 10 s (24 k-points) and 16 s (96 k-points) on 16 vCPUs (AMD EPYC).", "r²SCAN single point with band energies, 2 runs (58 atoms, 24 k-points): 17 s (bands at 32 k-points) and 22 s (bands at 65 k-points) on 16 vCPUs (AMD EPYC).", "r²SCAN+SOC single point with band energies (58 atoms, 24 k-points, with a search for the band edges over many further k-points): 2.5 min on 16 vCPUs (AMD EPYC).", "Together these used 58 vCPU-minutes."]}}